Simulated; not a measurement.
{"series": "A free film of a compound in the phase polar orthorhombic (Pca2₁) with (010) faces, 2 layers of cations thick, with its lattice free, bare", "what_changes": "the compound", "about": "These values are gathered from the members' own records, and the series may have further members that aren't given here. A pair of members is compared in the methods that have both. The methods disagree on it if two put it in opposite orders, each by more than any stated margin, and it's otherwise too close to tell if one is within that margin. Signs are counted likewise. A percentage is null where the mean size is within the margin. Agreement between methods doesn't show that they're right.", "quantities": [{"quantity": "the film's energy over the compound's usual crystal, in meV per cation", "methods_and_checks": ["Single points, in VASP unless another code is named, on r²SCAN+rVV10 structures that the learned potential PET-MAD searched, at 0 K with static nuclei. One-shot HSE06 is HSE06's energy and levels on r²SCAN+rVV10's orbitals, without self-consistency. r²SCAN+rVV10's bare surface energies, as means over Wulff shapes, against 17 measured on oxides, nearly all by calorimetry on powders: 28% off on average (our mark is 25%), and 7 are too large in size; the changes between them are 79% off (mark 50%), and 37 of 49 go the right way. This missed our marks. The measurements disagree too: monoclinic ZrO2 has 3.45 J/m² by its heat of solution (Radha et al., 2009), and 1.93 by that of adsorbing water (Drazin and Castro, 2015). r²SCAN+rVV10's shifts of the outer atoms, against 18 from diffraction on TiO2, Al2O3, MgO and ZnO: 64% off on average (our mark is 40%), and 12 are too large in size; 16 of 18 have the right sign. This missed our marks. A search with twice the effort, from another seed, found a lower form, by over 0.02 J/m², in 0 of 40 bare films that keep their phase. The largest gain was 0.00 J/m², or 0% of their mean surface energy. The records give the forms so found, but a film with no such start may have missed as much."], "members": [{"member": "HfO2", "note": "It has left its phase, as it was cut.", "r²SCAN+rVV10": 933.7, "r²SCAN": 753.2, "PBEsol": 704.8, "LDA": 891.5, "one-shot HSE06": 624.3, "HSE06": 623.6}, {"member": "ZrO2", "note": "It has left its phase, as it was cut.", "r²SCAN+rVV10": 853.6, "r²SCAN": 683.9, "PBEsol": 639.6, "LDA": 830.6, "one-shot HSE06": 568.1, "HSE06": 570.8}, {"member": "Hf0.5Zr0.5O2", "note": "It has left its phase, as it was cut.", "r²SCAN+rVV10": 883.2, "r²SCAN": 708.2, "PBEsol": 662.2, "LDA": 850.9, "one-shot HSE06": 586.7, "HSE06": 587.7}], "agreement": {"margin": 8.0, "all methods": {"on_each_member's_sign": {"agree": 3, "disagree": 0}, "on_each_pair's_order": {"agree": 3, "disagree": 0}}, "r²SCAN against r²SCAN+rVV10": {"on_each_member's_sign": {"agree": 3, "disagree": 0}, "on_each_pair's_order": {"agree": 3, "disagree": 0}, "mean_difference": -175.0, "mean_absolute_difference_as_percent_of_the_mean_size": 19.7, "mean_absolute_difference_in_changes_between_members_as_percent_of_their_mean_size": 13.5}, "PBEsol against r²SCAN+rVV10": {"on_each_member's_sign": {"agree": 3, "disagree": 0}, "on_each_pair's_order": {"agree": 3, "disagree": 0}, "mean_difference": -221.0, "mean_absolute_difference_as_percent_of_the_mean_size": 24.9, "mean_absolute_difference_in_changes_between_members_as_percent_of_their_mean_size": 18.6}, "LDA against r²SCAN+rVV10": {"on_each_member's_sign": {"agree": 3, "disagree": 0}, "on_each_pair's_order": {"agree": 3, "disagree": 0}, "mean_difference": -32.5, "mean_absolute_difference_as_percent_of_the_mean_size": 3.7, "mean_absolute_difference_in_changes_between_members_as_percent_of_their_mean_size": 24.0}, "one-shot HSE06 against r²SCAN+rVV10": {"on_each_member's_sign": {"agree": 3, "disagree": 0}, "on_each_pair's_order": {"agree": 3, "disagree": 0}, "mean_difference": -297.0, "mean_absolute_difference_as_percent_of_the_mean_size": 33.4, "mean_absolute_difference_in_changes_between_members_as_percent_of_their_mean_size": 29.8}, "HSE06 against r²SCAN+rVV10": {"on_each_member's_sign": {"agree": 3, "disagree": 0}, "on_each_pair's_order": {"agree": 3, "disagree": 0}, "mean_difference": -296.0, "mean_absolute_difference_as_percent_of_the_mean_size": 33.3, "mean_absolute_difference_in_changes_between_members_as_percent_of_their_mean_size": 34.1}}}, {"quantity": "the film's gap, in eV", "methods_and_checks": ["Single points, in VASP unless another code is named, on r²SCAN+rVV10 structures that the learned potential PET-MAD searched, at 0 K with static nuclei. One-shot HSE06 is HSE06's energy and levels on r²SCAN+rVV10's orbitals, without self-consistency. The crystals' ionisation energies in HSE06, one-shot or self-consistent, against 9 from photoemission on oxides and GaN: 7% off on average (our mark is 10%), and 3 are too large in size; the changes between them are 71% off (mark 50%), and 24 of 27 go the right way. This missed our marks. A search with twice the effort, from another seed, found a lower form, by over 0.02 J/m², in 0 of 40 bare films that keep their phase. The largest gain was 0.00 J/m², or 0% of their mean surface energy. The records give the forms so found, but a film with no such start may have missed as much. One-shot gaps are wider than self-consistent ones by 10% in TiO2, 32% in CeO2, and within 5% of them in our other compounds that had both."], "members": [{"member": "HfO2", "note": "It has left its phase, as it was cut.", "r²SCAN+rVV10": 5.61, "one-shot HSE06": 6.91, "HSE06": 6.79}, {"member": "ZrO2", "note": "It has left its phase, as it was cut.", "r²SCAN+rVV10": 5.08, "one-shot HSE06": 6.34, "HSE06": 6.22}, {"member": "Hf0.5Zr0.5O2", "note": "It has left its phase, as it was cut.", "r²SCAN+rVV10": 5.3, "one-shot HSE06": 6.58, "HSE06": 6.47}], "agreement": {"margin": 0.05, "all methods": {"on_each_member's_sign": {"agree": 3, "disagree": 0}, "on_each_pair's_order": {"agree": 3, "disagree": 0}}, "one-shot HSE06 against r²SCAN+rVV10": {"on_each_member's_sign": {"agree": 3, "disagree": 0}, "on_each_pair's_order": {"agree": 3, "disagree": 0}, "mean_difference": 1.28, "mean_absolute_difference_as_percent_of_the_mean_size": 24.0, "mean_absolute_difference_in_changes_between_members_as_percent_of_their_mean_size": 7.5}, "HSE06 against r²SCAN+rVV10": {"on_each_member's_sign": {"agree": 3, "disagree": 0}, "on_each_pair's_order": {"agree": 3, "disagree": 0}, "mean_difference": 1.16, "mean_absolute_difference_as_percent_of_the_mean_size": 21.8, "mean_absolute_difference_in_changes_between_members_as_percent_of_their_mean_size": 7.5}}}, {"quantity": "the mean strain of the free lattice, in per cent", "methods_and_checks": ["Single points, in VASP unless another code is named, on r²SCAN+rVV10 structures that the learned potential PET-MAD searched, at 0 K with static nuclei. One-shot HSE06 is HSE06's energy and levels on r²SCAN+rVV10's orbitals, without self-consistency. It hasn't been checked against measurements. A search with twice the effort, from another seed, found a lower form, by over 0.02 J/m², in 0 of 40 bare films that keep their phase. The largest gain was 0.00 J/m², or 0% of their mean surface energy. The records give the forms so found, but a film with no such start may have missed as much."], "members": [{"member": "HfO2", "note": "It has left its phase, as it was cut.", "r²SCAN+rVV10": -1.33}, {"member": "ZrO2", "note": "It has left its phase, as it was cut.", "r²SCAN+rVV10": -1.24}, {"member": "Hf0.5Zr0.5O2", "note": "It has left its phase, as it was cut.", "r²SCAN+rVV10": -1.29}]}]}